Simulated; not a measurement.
{"formula": "FeAlH3", "space_group": "Cmcm", "property": "refractive index and optical absorption", "method": {"name": "r²SCAN+rVV10 by independent particles, moved to HSE06's gap, without excitons, local fields, phonons or spin–orbit coupling", "program": "dft"}, "notes": ["The onsets share the error of HSE06's gap. In our tests on eight compounds of Cr, Fe, Co or Ni without moments, HSE06's gap was always wider than the measured one, by 0.5 to 2.3 eV, about as much as it lay above plain r²SCAN's.", "Coordinates of k are in the reciprocal axes of the conventional cell."], "caution": "Some of these results are doubtful; see the notes after them.", "values": {"refractive_index_at_long_wavelengths": 3.03, "electronic_permittivity": 9.16, "refractive_index_at_589_nm": 3.1, "refractive_index_at_589_nm_by_polarisation": {"along a": 3.33, "along b": 2.97, "along c": 3.01}, "birefringence_at_long_wavelengths": 0.702, "birefringence_at_589_nm": 0.356, "abbe_number": null, "onset_of_direct_absorption_at_1_per_μm_eV": 1.2, "onset_above_band_gap_eV": 0.02, "onset_of_direct_absorption_at_10_per_μm_eV": 1.22, "direct_absorption_at_589_nm_per_μm": 2.8, "efficiency_of_an_ideal_solar_cell_0.5_μm_thick_by_direct_absorption_percent": 31.8}, "structure": {"cell": {"a": 2.801, "b": 12.616, "c": 4.09}, "sites": [["Fe", "4c", 0, 0.0819, 0.25], ["Al", "4c", 0, 0.4212, 0.25], ["H", "4c", 0, 0.643, 0.25], ["H", "8f", 0, 0.1731, 0.0037]], "relaxed_in": "r²SCAN+rVV10", "starting_structure": "a calculated one from the Alexandria database"}, "ground_state": {"method": "r²SCAN+rVV10", "program": "dft", "energy_above_hull_meV_per_atom": 86, "magnetic_order": "none"}, "notes_on_the_results": {"notes": ["The shift to HSE06's gap, of 0.88 eV, is probably set by d or f levels. It would then be false for the other transitions, and this spectrum far from the real one.", "Every transition is moved up by 0.88 eV, which makes the least direct gap 1.20 eV, as in HSE06. The band gap in HSE06 is 1.18 eV, and without phonons nothing is absorbed between the two.", "The transition across r²SCAN+rVV10's least direct gap, at the zone-boundary point k = (0.5, 0.5, 0), is weak: its Kane energy 2|p|²/m is 0.49 eV, as a mean over polarisations (0.00 along a, 0.00 along b and 1.5 along c). The first transition at that point whose mean Kane energy is 1 eV or more lies 2.51 eV higher. But absorption is strong just above that gap, so the transition across the least direct gap doesn't describe the edge.", "Some polarisation reaches 1 per μm at 1.20 eV, and at 1.81 eV all of them do, a spread of 0.60 eV. By axis, it is first reached at 1.48 eV along a, 1.81 eV along b and 1.20 eV along c.", "Up to 8 eV, the mean ε₂, smoothed by 0.1 eV, has peaks of 4.2 at 1.3 eV and 9.7 at 3.3 eV.", "Light of 589 nm lies above the direct gap, so the index there is the real part of a complex one, which we haven't tested and which can change fast with the wavelength. The mean index rises by 0.5774 from 656 to 486 nm, for an Abbe number of 3.6, which doesn't count, since the crystal absorbs at or near those wavelengths.", "Sunlight (AM1.5G) offers 41.1 mA/cm² above the band gap of 1.18 eV, of which a film 500 nm thick on a mirror, with no reflection at its front, absorbs 39.1. With only the radiative loss of a perfect absorber with that gap, a film's efficiency would be 31.8%. That is as uncertain as the absorption near the edge.", "The shift exceeds the gap that it corrects, so the strength of the absorption near the edge is uncertain. Local fields would lower the index and the absorption most for light polarised perpendicular to its layers. In our tests on four layered semiconductors, that index less the one within the layers was 0.2 to 0.6 too high, so a large birefringence may be half the real one, and a small one many times too small or of the wrong sign.", "If this gap lies between the filled and the empty d levels of Fe, HSE06 may overstate it, since in pyrite it sets such levels over 1 eV farther apart than GW does (Zhang and Jiang, 2021, Front. Chem. 9, 747972). The onsets would then be too high, and the index too low.", "The remaining notes are on the crystal's structure and ground state.", "In r²SCAN+rVV10, a gap as narrow as this crystal's is often half the real one, or less."], "on_the_method": {"known_error": "In our test on pyrite, in which so large a shift was set by d levels, this method put the edge of absorption over 1 eV too high."}}, "run_times": {"this_property": ["HSE06 single point with band energies (10 atoms, 288 k-points, bands at 4 k-points): 11 s on 16 vCPUs (Intel Xeon).", "r²SCAN+rVV10 single point with independent-particle optics (10 atoms, 450 k-points, 225-point k-mesh for the optics, 54 bands, k·p interpolation between the k-points): 38 s on 4 vCPUs (Intel Xeon).", "r²SCAN+rVV10 single point with independent-particle optics (10 atoms, 450 k-points, 1 k-point for the optics, 22 empty bands): 27 s on 4 vCPUs (Intel Xeon).", "Together these used 7.3 vCPU-minutes."]}}